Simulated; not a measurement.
{"formula": "ZrPd7Ge2", "space_group": "I4/mmm", "property": "orbital make-up of the electronic states", "method": {"name": "r²SCAN, with Löwdin's projections of the states", "program": "our DFT code", "known_error": "In our tests on 61 crystals, our DFT code and VASP agreed within 0.05 eV on a centre and 1 point on a share nine times in ten, but another choice of orbitals often changes a share by 10 to 60% of itself, and typically moves a centre by 0.1 eV, or by 0.3 for an early metal's d and 0.7 for a metal's p."}, "notes": ["Our DFT code projects the states on free atoms' orbitals, made orthogonal by Löwdin's method, and our own script averages over energy, so counts and shares are approximate.", "A shell's centre is the mean energy of the middle 80% of its filled states, over all its element's atoms, and its marks are the means around their 10% and 90% points. Its count includes its share of the bonds, so a formally empty shell has one too.", "Energies are from the Fermi level, and states are counted down to −12 eV, or −17 for Zr 4d, Ge 4s and Ge 4p. A shell may have gaps between its marks, so its centre is a mean and needn't be a level. Weight in a distant band can pull a mark far out, and the centre too.", "Densities of states are of both spins, and are converged to about 5%, except beside narrow peaks and in dips. Those at the Fermi level are averaged over about 0.1 eV, so beside a steep edge they take in its tail.", "The rest of the states lies in shells that aren't named, such as most elements' outer s, or in no orbital, as between the atoms. Most metals' empty p shells aren't projected on, so their neighbours' counts and shares take in part of that weight."], "structure": {"cell": {"a": 4.017, "c": 20.123}, "sites": [["Zr", "2a", 0, 0, 0], ["Pd", "2b", 0, 0, 0.5], ["Pd", "4d", 0, 0.5, 0.25], ["Pd", "8g", 0, 0.5, 0.0997], ["Ge", "4e", 0, 0, 0.3259]], "relaxed_in": "r²SCAN", "starting_structure": "a calculated one from the Alexandria database"}, "values": {"filled_shells": {"Zr 4d": {"electrons_per_atom": 2.7, "centre_eV": -3.36, "lower_mark_eV": -5.4, "upper_mark_eV": -0.8}, "Pd 4d": {"electrons_per_atom": 9.3, "centre_eV": -3.56, "lower_mark_eV": -5.3, "upper_mark_eV": -1.9}, "Ge 4s": {"electrons_per_atom": 1.4, "centre_eV": -9.48, "lower_mark_eV": -10.7, "upper_mark_eV": -2.2}, "Ge 4p": {"electrons_per_atom": 2.8, "centre_eV": -4.29, "lower_mark_eV": -6.1, "upper_mark_eV": -1.0}}, "states_at_the_fermi_level_per_eV_per_atom": 0.22, "mean_states_per_eV_per_atom_in_ranges_from_the_fermi_level": {"−1.5 to 0 eV": 0.35, "−0.3 to 0 eV": 0.28, "0 to 0.3 eV": 0.22, "0 to 1.5 eV": 0.46}, "shares_at_the_fermi_level_percent": {"Pd 4d": 37, "Ge 4p": 27, "Zr 4d": 12, "Ge 4s": 4, "the rest": 20}, "states_at_the_fermi_level_per_eV_per_atom_of_its_element": {"Zr 4d": 0.27, "Pd 4d": 0.12, "Ge 4s": 0.048, "Ge 4p": 0.3}}, "ground_state": {"method": "r²SCAN", "program": "our DFT code", "energy_above_hull_meV_per_atom": 27, "magnetic_order": "none"}, "notes_on_the_results": {"notes": ["Within 1.5 eV of the Fermi level the density of states, per eV and atom and averaged over about 0.1 eV, is highest (0.80) at the upper end of that range. Within 1.5 eV of the Fermi level it is lowest (0.17) at −0.85 eV."]}, "run_times": {"this_property": ["Our DFT code, r²SCAN single point with density of states (10 atoms, 9×9×9 k-mesh, 17×17×17 k-mesh for the density of states): 29 s on 16 vCPUs (AMD EPYC)."]}}